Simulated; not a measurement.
{"formula": "Cs2AgAuTe2", "space_group": "P-6m2", "property": "relaxed structure and formation energy", "method": {"name": "r²SCAN+rVV10", "program": "dft"}, "notes": ["A learned potential took the relaxation's first steps, and DFT finished it. No distortion of lower symmetry was looked for, except any that an order of spins or orbitals brings, so the crystal may be unstable against one.", "The values with spin–orbit coupling rest on a further run, with no atom moved. All the others leave it out.", "The hull is built from a list of measured and predicted phases of these elements, in the same method. Most of those were relaxed by a learned potential and then loosely by DFT, which in a few left the potential's cell as it was.", "In our tests the cohesive energies of 22 transition metals missed by 0.4 eV per atom on average, and a compound carries its elements' errors in proportion.", "A label such as Te1 counts that element's sites, in the structure's order.", "The formation energy is relative to bcc Cs, fcc Ag, fcc Au and trigonal Te.", "Our list of phases has no other structure of this formula, so none was compared.", "Its two gaps alone don't show whether spin–orbit coupling has inverted the bands.", "r²SCAN+rVV10 puts Cu's and Ag's filled d levels too high, so such a compound's gap is typically 0.6 to 1.1 eV too narrow, and can close."], "caution": "Some of these results are doubtful; see the notes after them.", "structure": {"cell": {"a": 4.766, "c": 11.026}, "sites": [["Cs", "2g", 0, 0, 0.2504], ["Ag", "1c", "1/3", "2/3", 0], ["Au", "1f", "2/3", "1/3", 0.5], ["Te", "1d", "1/3", "2/3", 0.5], ["Te", "1e", "2/3", "1/3", 0]], "relaxed_in": "r²SCAN+rVV10", "before_relaxation": {"source": "a calculated one from the Open Quantum Materials Database", "space_group": "P-6m2", "cell": {"a": 4.832, "c": 11.179}, "sites": [["Cs", "2g", 0, 0, 0.2499], ["Ag", "1c", "1/3", "2/3", 0], ["Au", "1f", "2/3", "1/3", 0.5], ["Te", "1d", "1/3", "2/3", 0.5], ["Te", "1e", "2/3", "1/3", 0]]}}, "values": {"formation_energy_eV_per_atom": -0.768, "energy_above_hull_meV_per_atom": 14, "cohesive_energy_eV_per_atom": 3.03, "band_gap_eV": 0.0, "states_at_fermi_level_per_eV_per_atom": 0.013, "unenhanced_sommerfeld_coefficient_mJ_per_K2_per_mol_of_atoms": 0.03, "density_g_per_cm3": 6.32, "volume_Å3_per_atom": 36.14, "magnetic_order": "none", "formation_energy_with_spin_orbit_eV_per_atom": -0.758, "band_gap_with_spin_orbit_eV": 0.07, "dimensions_of_bonding": 3, "is_polar": false, "nearest_neighbours_Å": {"Ag–Te": 2.75, "Au–Te": 2.75, "Cs–Te": 3.89}, "neighbours": {"Cs": "6 Te (3 at 3.89 and 3 at 3.90 Å), 3 Au at 3.89 Å and 3 Ag at 3.90 Å [CsTe₆ octahedron, angles 75 to 105°]", "Ag": "3 Te at 2.75 Å [AgTe₃ trigonal plane]", "Au": "3 Te at 2.75 Å [AuTe₃ trigonal plane]", "Te1": "3 Au at 2.75 Å and 6 Cs at 3.89 Å [TeAu₃Cs₆ tricapped trigonal prism]", "Te2": "3 Ag at 2.75 Å and 6 Cs at 3.90 Å [TeAg₃Cs₆ tricapped trigonal prism]"}, "lowest_mixture_of_other_formulas": [{"formula": "CsAgTe", "space_group": "P6_3/mmc", "share_of_atoms": 0.5, "formation_energy_eV_per_atom": -0.773, "structure_is_from": "OQMD"}, {"formula": "CsAuTe", "space_group": "Pmma", "share_of_atoms": 0.5, "formation_energy_eV_per_atom": -0.791, "structure_is_from": "the Materials Project"}], "energy_above_that_mixture_meV_per_atom": 14}, "notes_on_the_results": {"notes": ["The states at the Fermi level are averaged over about 0.1 eV. The mesh of k-points doesn't resolve so few, so they and the Sommerfeld coefficient are only rough.", "Through its 3 Te, Ag shares corners with 6 Ag (Ag–Te–Ag 120°). Through its 3 Te, Au shares corners with 6 Au (Au–Te–Au 120°). That count leaves out Cs.", "No lower state came from starting with parallel spins.", "Any gap is under 0.05 eV, as the valence and conduction bands touch or nearly do."], "on_the_method": {"known_error": "On compounds with a large volume per atom in our tests, it missed measured formation enthalpies by 0.06 eV per atom and volumes by 1.7% on average. Its competing phases and elements may have used any of our builds. Put on one zero, their energies agreed within 0.13 meV per atom in nine of ten, but about one magnetic run in fifty ended in another state."}}, "run_times": {"relaxation_and_ground_state": ["The learned potential PET-MAD, first guess at the structure, which DFT may not use (6 atoms): 15 s on 4 vCPUs (Intel Xeon).", "r²SCAN+rVV10 single point, 4 runs (6 atoms): from 7 s (256 k-points, light settings) to 17 s (256 k-points, spin-polarised, light settings) on 4 vCPUs (Intel Xeon), summing to 51 s.", "r²SCAN+rVV10 relaxation, 2 runs (6 atoms): 11 s (605 k-points, 3 steps) and 15 s (256 k-points, 5 steps) on 16 vCPUs (Intel Xeon).", "r²SCAN+rVV10 single point with band energies, 2 runs (6 atoms, 256 k-points): 13 s (bands at 104 k-points) and 14 s (bands at 300 k-points) on 16 vCPUs (Intel Xeon).", "r²SCAN+rVV10 single point with band energies (6 atoms, 256 k-points, bands at 7 k-points): 12 s on 4 vCPUs (Intel Xeon).", "r²SCAN+rVV10 single point with density of states (6 atoms, 108 k-points, 864-point k-mesh for the density of states): 16 s on 4 vCPUs (Intel Xeon).", "r²SCAN+rVV10+SOC single point with density of states (6 atoms, 108 k-points, 864-point k-mesh for the density of states): 69 s on 16 vCPUs (Intel Xeon).", "r²SCAN+rVV10+SOC single point with band energies, 2 runs (6 atoms, 108 k-points): 11 s (bands at 8 k-points) and 11 s (with a search for the band edges over many further k-points) on 16 vCPUs (Intel Xeon).", "Together these used 45 vCPU-minutes."]}}